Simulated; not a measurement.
{"formula": "Rh3PtSi2", "space_group": "Pmc2_1", "property": "electric field gradients and quadrupole couplings", "method": {"name": "r²SCAN", "program": "dft", "known_error": "These runs use's own PAW data, which differ from the ground state's."}, "notes": ["The gradients are for atoms at rest. Vzz is the tensor's principal value of largest size. A site's number counts its element's sites in the structure's order.", "Spin–orbit coupling is left out, which can move the gradients at and beside Pt. In our tests it moved some heavy elements' by next to nothing, and Bi's in Bi₂Se₃ by over half.", "We haven't compared a gradient at Pt with measurement, so the known error doesn't cover it."], "caution": "Some of these results are doubtful; see the notes after them.", "values": {"sites": {"Rh1": {"Vzz_1e21_V_per_m2": 2.1, "asymmetry": 0.72}, "Rh2": {"Vzz_1e21_V_per_m2": -1.99, "asymmetry": 0.89}, "Rh3": {"Vzz_1e21_V_per_m2": 1.82, "asymmetry": 0.88}, "Pt": {"Vzz_1e21_V_per_m2": -2.48, "asymmetry": 0.44, "Vzz_axis": "towards a neighbouring Si"}, "Si1": {"Vzz_1e21_V_per_m2": -1.73, "asymmetry": 0.53}, "Si2": {"Vzz_1e21_V_per_m2": -1.97, "asymmetry": 0.75}}}, "structure": {"cell": {"a": 3.919, "b": 7.289, "c": 5.673}, "sites": [["Rh", "2a", 0, 0.0618, 0], ["Rh", "2a", 0, 0.3231, 0.3774], ["Rh", "2b", 0.5, 0.1818, 0.6817], ["Pt", "2b", 0.5, 0.4295, 0.0589], ["Si", "2a", 0, 0.3549, 0.7951], ["Si", "2b", 0.5, 0.1322, 0.2711]], "relaxed_in": "r²SCAN", "starting_structure": "a calculated one from the Alexandria database"}, "ground_state": {"method": "r²SCAN", "program": "dft", "energy_above_hull_meV_per_atom": 76, "magnetic_order": "none"}, "notes_on_the_results": {"notes": ["By Löwdin's projections in the DFT code, Pt's d orbitals hold 9.01 electrons, and dxy + dx²−y² − (dxz + dyz)/2 − dz² is +0.02, with z along the axis of Vzz. These counts move charge from anions to cations, so they compare only between sites with like neighbours, and to about 0.03 electron. A positive imbalance makes Vzz more positive, but uneven p orbitals, which aren't counted, often outweigh it.", "The gradient at Pt is what is left of large parts that cancel.", "At Rh1, Rh2, Rh3, Si1 and Si2, a coarser mesh of k-points may change the gradient by up to a quarter, or by 0.04 × 10²¹ V/m² where it is small.", "Where the asymmetry is near 1, Vzz's sign and axis say little."]}, "run_times": {"this_property": ["r²SCAN single point with electric field gradients (12 atoms, 1,134 k-points): 2.0 min on 4 vCPUs (Intel Xeon).", "r²SCAN single point with electric field gradients on a coarser k-mesh as a check (12 atoms, 540 k-points): 77 s on 4 vCPUs (Intel Xeon).", "r²SCAN single point (12 atoms, 540 k-points): 78 s on 4 vCPUs (Intel Xeon).", "Together these used 18 vCPU-minutes."]}}